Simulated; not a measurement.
{"formula": "Cu3Ag3Zn2", "space_group": "Pm", "property": "orbital make-up of the electronic states", "method": {"name": "r²SCAN, with Löwdin's projections of the states", "program": "our DFT code", "known_error": "In our tests on 61 crystals, our DFT code and VASP agreed within 0.05 eV on a centre and 1 point on a share nine times in ten, but another choice of orbitals often changes a share by 10 to 60% of itself, and typically moves a centre by 0.1 eV, or by 0.3 for an early metal's d and 0.7 for a metal's p."}, "notes": ["Our DFT code projects the states on free atoms' orbitals, made orthogonal by Löwdin's method, and our own script averages over energy, so counts and shares are approximate.", "A shell's centre is the mean energy of the middle 80% of its filled states, over all its element's atoms, and its marks are the means around their 10% and 90% points. Its count includes its share of the bonds, so a formally empty shell has one too.", "In our tests against measurement (in arXiv:1505.05245 and arXiv:2007.11150), r²SCAN put the d states of Zn and Cd 1.6 to 3.2 eV too high.", "Energies are from the Fermi level, and states are counted down to −12 eV, or −17 for Zn 3d. A shell may have gaps between its marks, so its centre is a mean and needn't be a level. Weight in a distant band can pull a mark far out, and the centre too.", "Densities of states are of both spins, and are converged to about 5%, except beside narrow peaks and in dips. Those at the Fermi level are averaged over about 0.1 eV, so beside a steep edge they take in its tail."], "caution": "Some of these results are doubtful; see the notes after them.", "values": {"filled_shells": {"Cu 3d": {"electrons_per_atom": 9.8, "centre_eV": -2.82, "lower_mark_eV": -4.1, "upper_mark_eV": -2.2}, "Ag 4d": {"electrons_per_atom": 9.8, "centre_eV": -5.36, "lower_mark_eV": -6.7, "upper_mark_eV": -3.7}, "Zn 3d": {"electrons_per_atom": 10.0, "centre_eV": -7.7, "lower_mark_eV": -7.9, "upper_mark_eV": -6.9}}, "states_at_the_fermi_level_per_eV_per_atom": 0.26, "mean_states_per_eV_per_atom_in_ranges_from_the_fermi_level": {"−1.5 to 0 eV": 0.29, "−0.3 to 0 eV": 0.27, "0 to 0.3 eV": 0.24, "0 to 1.5 eV": 0.26}, "shares_at_the_fermi_level_percent": {"Cu 3d": 12, "Ag 4d": 6, "the rest": 82}, "states_at_the_fermi_level_per_eV_per_atom_of_its_element": {"Cu 3d": 0.078, "Ag 4d": 0.041, "Zn 3d": 0.005}}, "structure": {"cell": {"a": 5.402, "b": 4.418, "c": 5.424, "beta": 118.5}, "sites": [["Cu", "1a", 0, 0, 0], ["Cu", "1a", -0.0015, 0, 0.4918], ["Cu", "1b", 0.3048, 0.5, 0.6476], ["Ag", "1a", 0.5029, 0, 0.9799], ["Ag", "1b", 0.3234, 0.5, 0.1615], ["Ag", "1b", 0.8186, 0.5, 0.6699], ["Zn", "1a", 0.4826, 0, 0.4873], ["Zn", "1b", 0.8409, 0.5, 0.1804]], "relaxed_in": "r²SCAN", "starting_structure": "a calculated one from the Open Quantum Materials Database"}, "ground_state": {"method": "r²SCAN", "program": "our DFT code", "energy_above_hull_meV_per_atom": 92, "magnetic_order": "none"}, "notes_on_the_results": {"notes": ["Within 1.5 eV of the Fermi level the density of states, per eV and atom and averaged over about 0.1 eV, is highest (0.34) at −0.75 eV. Within 1.5 eV of the Fermi level it is lowest (0.24) at +0.15 eV.", "The rest of the states lies in shells that aren't named, such as most elements' outer s, or in no orbital, as between the atoms. At the Fermi level it is so large that the named shells are a poor description. Most metals' empty p shells aren't projected on, so their neighbours' counts and shares take in part of that weight."]}, "run_times": {"this_property": ["Our DFT code, r²SCAN single point with density of states (8 atoms, 8×8×8 k-mesh, 2,940-point k-mesh for the density of states): 79 s on 16 vCPUs (AMD EPYC)."]}}